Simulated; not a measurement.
{"material": "amorphous Al₅₀Si₅₀ oxynitride with 47% N", "family": "silicate glasses and oxynitrides", "design": {"base": "Si", "second": "Al", "second_percent": 50, "third": null, "third_percent": 0, "fourth": null, "fourth_percent": 0, "nitrogen": 47}, "nominal_atomic_percent": {"Al": 20.69, "N": 27.55, "O": 31.07, "Si": 20.69}, "method": "One cell of this glass, which learned potentials quenched from the melt and DFT then relaxed. One cell's values scatter about the glass's. Springs kept the hot anions from pairing. So fast a quench leaves more disorder than a real glass has, and the composition may really crystallise or unmix. VASP then calculated the cells in r²SCAN+rVV10 at one k-point, without spin. A cell counts as relaxed if no force is over 0.15 eV/Å. A learned potential proposes how the ions follow a strain or a field, and directions in which it slides are pinned. That can leave one cell's modulus a fifth too high. The moduli are Voigt's averages, an upper bound. Neighbours are counted within 1.32 times the cation's usual distance to its three nearest anions, and their means are over the cations. The mean bond length averages each kind of bond's median. The formation energy is from the elements' crystals and molecules, whose runs had their own cutoff and k-meshes, with no correction. The electrons' responses are plain r²SCAN's. The spectrum is of independent electrons on a finer mesh, with the empty bands raised by HSE06's shift. Tauc's line is fitted where α is 30,000 to 200,000 per cm, and no gap is given where it ends well below the cells' lowest transitions. The index is at 633 nm, from ε∞ in a finite field, with that spectrum's dispersion.", "check_against_measurements": {"summary": "Against measurements on dense films and bulk glasses of oxides and oxynitrides, this method's mean error, and its root-mean-square error in a change, were: density 1% low and 5% (45 cases); Young's modulus 18% low and 21% (29 cases); index 1% high and 3% (34 cases); dielectric constant κ 3% low and 37% (76 cases); Tauc gap 13% low and 23% (31 cases, and 1 with no value). Over amorphous materials of all sorts, they were 1% high and 2% for 50 bond lengths, and 1% high and 13% for 53 coordination numbers. No formation energy or thermal conductivity was compared.", "properties": {"density": {"bar": "met", "least_change_taken_as_resolved": "12%"}, "Young's modulus": {"bar": "missed, with an error in a change of 21% (23% among films), against a bar of 11% and 64% for predicting no change", "least_change_taken_as_resolved": "26%"}, "refractive index": {"bar": "missed, with an error in a change of 4.1% among films, against a bar of 3.5% and 19% for predicting no change", "least_change_taken_as_resolved": "7%"}, "dielectric constant κ": {"bar": "missed, with an error in a change of 37% (45% among films), against a bar of 15% and 90% for predicting no change", "least_change_taken_as_resolved": "57%"}, "Tauc gap": {"bar": "missed, with an error in a change of 23%, against a bar of 9% and 39% for predicting no change", "least_change_taken_as_resolved": "26%"}, "mean bond length": {"bar": "missed, with an error in a change of 2.7% among films, against a bar of 2% and 22% for predicting no change", "least_change_taken_as_resolved": "4%"}, "mean coordination number": {"bar": "missed, with an error in a change of 13% (15% among films), against a bar of 10% and 69% for predicting no change", "least_change_taken_as_resolved": "17%"}}}, "atoms_in_the_cell": {"Al": 21, "N": 27, "O": 31, "Si": 20}, "density_g_per_cm3": 2.902, "youngs_modulus_gpa": 166.286, "mean_coordination": 4.146, "mean_bond_length_angstrom": 1.783, "formation_energy_ev_per_atom": -2.118, "static_dielectric_constant": 7.853, "refractive_index": 1.806, "tauc_gap_ev": 5.284, "bulk_modulus_gpa": 115.973, "shear_modulus_gpa": 65.933, "electronic_dielectric_constant": 3.19, "hse06_gap_between_levels_at_gamma_ev": 4.575, "failures": [], "structure_from_the_learned_potential": {"cubic_cell_side_angstrom": 10.472, "positions_angstrom": {"Al": [[8.038, 3.373, 4.885], [6.839, 2.244, 7.601], [8.281, 6.338, 4.339], [0.93, 6.931, 4.064], [5.963, 7.273, 8.657], [5.589, 6.249, 3.888], [3.59, 7.805, 2.378], [2.194, 3.746, 9.883], [8.329, 8.024, 6.967], [6.408, 7.839, 1.901], [7.126, 5.347, 7.161], [4.61, 5.121, 1.207], [9.471, 0.731, 3.932], [10.248, 10.256, 0.688], [9.566, 0.124, 7.982], [7.449, 0.075, 9.599], [4.2, 2.44, 6.219], [1.356, 6.778, 6.678], [0.719, 2.127, 1.576], [3.487, 7.791, 5.763], [0.679, 9.718, 6.04]], "N": [[5.523, 9.295, 1.163], [2.386, 2.257, 8.708], [6.219, 4.263, 0.965], [2.475, 2.003, 5.88], [7.024, 5.53, 9.116], [5.981, 9.454, 8.798], [4.949, 6.636, 2.172], [5.921, 10.425, 4.13], [9.622, 5.748, 10.217], [1.934, 2.197, 2.953], [7.03, 1.043, 0.651], [6.868, 7.71, 3.793], [4.122, 0.33, 10.203], [0.686, 0.57, 7.348], [0.62, 3.491, 0.395], [10.343, 6.112, 7.475], [7.04, 9.195, 6.273], [1.527, 7.162, 9.872], [8.715, 3.608, 1.721], [4.374, 7.574, 9.577], [9.647, 1.046, 1.994], [7.179, 2.379, 3.108], [5.663, 6.412, 7.095], [1.63, 8.16, 5.501], [7.042, 4.967, 3.801], [4.712, 1.522, 2.259], [3.047, 6.614, 7.401]], "O": [[9.693, 9.102, 6.917], [4.372, 9.401, 6.221], [9.754, 6.956, 3.759], [0.443, 3.365, 6.993], [7.245, 3.631, 6.553], [1.195, 5.543, 5.335], [9.224, 10.157, 9.72], [3.991, 8.386, 4.025], [0.116, 8.673, 1.226], [2.859, 8.723, 1.08], [5.491, 1.152, 6.974], [8.416, 3.409, 9.703], [1.668, 4.998, 8.805], [1.862, 7.066, 2.497], [3.796, 4.169, 2.434], [3.569, 5.152, 10.191], [7.993, 7.713, 8.697], [7.959, 0.961, 8.071], [4.15, 6.147, 5.07], [4.237, 4.032, 6.883], [5.073, 2.519, 4.725], [1.319, 0.712, 0.363], [6.015, 2.965, 8.941], [8.592, 9.739, 4.025], [3.081, 2.567, 0.565], [3.174, 0.232, 4.137], [9.319, 4.573, 5.187], [8.879, 1.872, 5.064], [7.566, 7.255, 0.75], [8.065, 6.507, 6.13], [0.659, 0.341, 4.544]], "Si": [[7.171, 9.246, 4.55], [0.422, 6.004, 9.115], [5.364, 0.551, 1.022], [2.715, 1.245, 10.02], [6.847, 3.973, 9.869], [2.01, 1.337, 4.403], [0.029, 4.744, 6.269], [3.051, 6.503, 9.247], [4.413, 9.857, 4.558], [5.752, 1.605, 3.61], [7.176, 4.046, 2.357], [4.288, 5.598, 6.681], [1.466, 2.061, 7.272], [9.546, 4.076, 0.281], [8.157, 6.569, 9.911], [1.463, 7.881, 0.972], [8.143, 1.889, 1.707], [3.411, 2.644, 2.202], [4.686, 9.152, 10.095], [5.801, 9.947, 7.134]]}}, "structure_relaxed_by_dft": {"cubic_cell_side_angstrom": 10.464, "positions_angstrom": {"Al": [[8.02, 3.366, 4.878], [6.834, 2.237, 7.59], [8.275, 6.324, 4.334], [0.92, 6.913, 4.051], [5.966, 7.288, 8.644], [5.584, 6.244, 3.889], [3.575, 7.777, 2.38], [2.198, 3.746, 9.884], [8.314, 8.024, 6.959], [6.406, 7.834, 1.904], [7.129, 5.343, 7.152], [4.609, 5.118, 1.208], [9.474, 0.724, 3.928], [10.237, 10.249, 0.688], [9.563, 0.12, 7.978], [7.441, 0.071, 9.592], [4.195, 2.452, 6.221], [1.347, 6.768, 6.66], [0.723, 2.124, 1.578], [3.466, 7.794, 5.746], [0.678, 9.707, 6.038]], "N": [[5.543, 9.294, 1.152], [2.386, 2.261, 8.704], [6.217, 4.26, 0.965], [2.473, 2.011, 5.883], [7.025, 5.513, 9.101], [5.978, 9.447, 8.785], [4.951, 6.633, 2.169], [5.922, 10.417, 4.119], [9.615, 5.75, 10.206], [1.933, 2.198, 2.957], [7.028, 1.053, 0.651], [6.86, 7.7, 3.791], [4.106, 0.315, 10.209], [0.696, 0.562, 7.35], [0.629, 3.501, 0.414], [10.336, 6.089, 7.461], [7.034, 9.19, 6.262], [1.521, 7.169, 9.854], [8.714, 3.617, 1.738], [4.372, 7.568, 9.564], [9.642, 1.045, 1.994], [7.175, 2.379, 3.108], [5.669, 6.414, 7.088], [1.61, 8.15, 5.481], [7.027, 4.96, 3.807], [4.711, 1.529, 2.26], [3.04, 6.628, 7.384]], "O": [[9.685, 9.088, 6.912], [4.37, 9.384, 6.212], [9.74, 6.934, 3.731], [0.43, 3.354, 6.985], [7.238, 3.63, 6.552], [1.193, 5.533, 5.317], [9.214, 10.147, 9.714], [3.97, 8.385, 4.011], [0.117, 8.671, 1.236], [2.856, 8.712, 1.091], [5.481, 1.151, 6.965], [8.424, 3.4, 9.724], [1.663, 4.99, 8.806], [1.853, 7.035, 2.484], [3.798, 4.169, 2.438], [3.558, 5.153, 10.192], [7.984, 7.704, 8.684], [7.953, 0.957, 8.059], [4.147, 6.154, 5.066], [4.236, 4.042, 6.888], [5.077, 2.526, 4.729], [1.31, 0.712, 0.362], [6.023, 2.945, 8.943], [8.592, 9.726, 4.019], [3.076, 2.564, 0.568], [3.182, 0.25, 4.144], [9.306, 4.565, 5.168], [8.873, 1.87, 5.052], [7.553, 7.234, 0.752], [8.063, 6.508, 6.12], [0.665, 0.34, 4.544]], "Si": [[7.167, 9.232, 4.542], [0.419, 6.001, 9.101], [5.364, 0.556, 1.025], [2.711, 1.244, 10.011], [6.847, 3.967, 9.866], [2.01, 1.344, 4.409], [0.022, 4.735, 6.258], [3.049, 6.508, 9.232], [4.414, 9.851, 4.543], [5.747, 1.607, 3.614], [7.167, 4.046, 2.362], [4.289, 5.61, 6.681], [1.464, 2.057, 7.272], [9.55, 4.087, 0.302], [8.144, 6.557, 9.898], [1.458, 7.873, 0.969], [8.142, 1.894, 1.705], [3.409, 2.644, 2.207], [4.691, 9.141, 10.092], [5.797, 9.938, 7.126]]}}, "run_times": ["melt and quench on the learned potential PET-MAD-S 1.6 (with VASP's single points, to correct its pressure), 6 runs (99 to 104 atoms): 5,234 to 7,136 s each on 4 vCPUs (AMD EPYC, Intel Xeon).", "r²SCAN+rVV10 relaxation in VASP, 6 runs (99 to 104 atoms): 187 to 481 s each on 16 vCPUs (AMD EPYC, Intel Xeon).", "r²SCAN response to a field in VASP, 4 runs (99 to 104 atoms): 371 to 1,134 s each on 16 vCPUs (AMD EPYC, Intel Xeon).", "r²SCAN+rVV10 force constants in VASP, 4 runs (99 to 104 atoms): 394 to 524 s each on 16 vCPUs (AMD EPYC, Intel Xeon).", "r²SCAN+rVV10 elastic constants in VASP, 6 runs (99 to 104 atoms): 667 to 1,562 s each on 16 vCPUs (AMD EPYC, Intel Xeon).", "HSE06 levels in VASP, 4 runs (99 to 104 atoms): 104 to 363 s each on 16 vCPUs (AMD EPYC).", "r²SCAN optical spectrum in VASP, 4 runs (99 to 104 atoms): 367 to 1,193 s each on 16 vCPUs (AMD EPYC)."]}